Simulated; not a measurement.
{"formula": "Ba2Pd6AsP", "space_group": "R-3m", "property": "plasma frequency and Fermi velocity", "method": {"name": "r²SCAN", "program": "The DFT code and BoltzTraP2 26.3.1", "known_error": "In our tests on 28 metals, its plasma frequencies missed the measured ones by 13% in the median and were mostly too high, most of all in the magnets Fe and FeSn, at 1.7 and 2.6 times the measured."}, "notes": ["BoltzTraP2 interpolated the bands from 288 irreducible k-points. The sums over the Fermi surface are at 300 K, without spin–orbit coupling. The plasma frequency is Drude's, unscreened. All electrons are taken to have one mean free path λ, which isn't calculated. Correlations that make electrons heavier are left out."], "structure": {"cell": {"a": 6.54, "c": 17.012}, "sites": [["Ba", "6c", 0, 0, 0.2828], ["Pd", "18h", 0.1442, 0.8558, 0.1115], ["As", "3a", 0, 0, 0], ["P", "3b", 0, 0, 0.5]], "relaxed_in": "r²SCAN", "starting_structure": "a calculated one from the Alexandria database"}, "values": {"plasma_frequency_eV": 2.81, "rms_fermi_velocity_1e5_m_per_s": 3.51, "resistivity_times_mean_free_path_1e-16_ohm_m2": 24.4, "lowest_plasma_frequency_eV": 2.3, "highest_plasma_frequency_eV": 3.03, "resistivity_times_mean_free_path_along_best_axis_1e-16_ohm_m2": 21.6, "resistivity_times_mean_free_path_along_worst_axis_1e-16_ohm_m2": 32.9}, "ground_state": {"method": "r²SCAN", "program": "dft", "energy_above_hull_meV_per_atom": 28, "magnetic_order": "none"}, "notes_on_the_results": {"notes": ["The plasma frequency is 3.03 eV in the ab plane and 2.30 along c, with a root mean square of 2.81. On their own k-mesh, these sums have 0.52 states per eV and atom at the Fermi level.", "The resistivity times λ is 21.6 × 10⁻¹⁶ Ω m² in the ab plane and 32.9 along c, with a harmonic mean of 24.4."]}, "run_times": {"this_property": ["r²SCAN single point with band energies (10 atoms, 6×6×6 k-mesh, bands at 44 k-points): 19 s on 4 vCPUs (AMD EPYC).", "r²SCAN single point with band energies, 4 runs (10 atoms, 6×6×6 k-mesh): from 11 s (bands at 111 k-points) to 25 s (bands at 320 k-points) on 16 vCPUs (AMD EPYC), summing to 73 s.", "BoltzTraP2, band interpolation and Boltzmann transport, 3 runs (10 atoms, 4 bands): from 3 s (44 irreducible k-points) to 3 s (288 irreducible k-points) on 4 vCPUs (AMD EPYC), summing to 9 s.", "Together these used 21 vCPU-minutes."]}}